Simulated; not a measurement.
{"formula": "Cu2MgGaS4", "space_group": "I-42m", "property": "plasma frequency and Fermi velocity", "method": {"name": "r²SCAN", "program": "The DFT code and BoltzTraP2 26.3.1", "known_error": "In our tests on 28 metals, its plasma frequencies missed the measured ones by 13% in the median and were mostly too high, most of all in the magnets Fe and FeSn, at 1.7 and 2.6 times the measured."}, "notes": ["BoltzTraP2 interpolated the bands from 153 irreducible k-points. The sums over the Fermi surface are at 300 K, without spin–orbit coupling. The plasma frequency is Drude's, unscreened. All electrons are taken to have one mean free path λ, which isn't calculated. Correlations that make electrons heavier are left out.", "These are the figures of the magnetic order that is given, and can change much with that order."], "caution": "The crystal's structure or ground state is in some doubt; see the notes after the results.", "values": {"plasma_frequency_eV": 2.3, "rms_fermi_velocity_1e5_m_per_s": 2.46, "resistivity_times_mean_free_path_1e-16_ohm_m2": 25.6, "lowest_plasma_frequency_eV": 1.8, "highest_plasma_frequency_eV": 2.52, "resistivity_times_mean_free_path_along_best_axis_1e-16_ohm_m2": 21.9, "resistivity_times_mean_free_path_along_worst_axis_1e-16_ohm_m2": 38.7, "spin_polarisation_of_current_percent": -42}, "structure": {"cell": {"a": 5.381, "c": 10.672}, "sites": [["Cu", "4d", 0, 0.5, 0.25], ["Mg", "2a", 0, 0, 0], ["Ga", "2b", 0, 0, 0.5], ["S", "8i", 0.2379, 0.2379, 0.3692]], "relaxed_in": "r²SCAN", "starting_structure": "a calculated one from the Alexandria database"}, "ground_state": {"method": "r²SCAN", "program": "dft", "energy_above_hull_meV_per_atom": 46, "magnetic_order": "ferromagnetic", "kind_of_order_is_decided_in_this_method": false}, "notes_on_the_results": {"notes": ["The plasma frequency is 2.52 eV in the ab plane and 1.80 along c, with a root mean square of 2.30.", "The resistivity times λ is 21.9 × 10⁻¹⁶ Ω m² in the ab plane and 38.7 along c, with a harmonic mean of 25.6.", "The mean plasma frequency is 1.24 eV for the majority spin and 1.94 eV for the minority spin, which add in squares. In these sums the two spins have 0.18 and 0.47 states per eV and atom, with root-mean-square velocities of 2.53 and 2.43 × 10⁵ m/s. With one relaxation time, the current's spin polarisation is 42%, in favour of the minority spin.", "The remaining notes are on the crystal's structure and ground state.", "The magnetic order is undecided, since the lowest states are too close to rank with confidence. DFT often gives a metal weak moments that the real one lacks, so this one's may not be real."]}, "run_times": {"this_property": ["r²SCAN single point with band energies, 3 runs (8 atoms, 600 k-points, spin-polarised): from 17 s (bands at 50 k-points) to 31 s (bands at 320 k-points) on 16 vCPUs (AMD EPYC), summing to 70 s.", "BoltzTraP2, band interpolation and Boltzmann transport, 2 runs (8 atoms): 3 s (6 bands, 50 irreducible k-points) and 5 s (7 bands, 153 irreducible k-points) on 4 vCPUs (AMD EPYC).", "Together these used 19 vCPU-minutes."]}}